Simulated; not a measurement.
{"formula": "TiIr3Al2", "space_group": "P4/mmm", "property": "Bader charges", "method": {"name": "r²SCAN, with Bader's analysis of the density", "program": "our DFT code", "known_error": "In our tests on over 100 crystals, our DFT code's and VASP's mean charges of an element differed by 0.01 e in the median, and by about 0.3 e at most, in perchlorates, where our DFT code's match a calculation with all the electrons."}, "notes": ["Sites are numbered by element in the order of the structure's list, and are given only where an element's atoms differ by 0.05 e or more.", "A Bader charge is not an oxidation state: in a salt it's usually smaller, and in an alloy it also counts how the atoms share the space.", "Our own script averages the atoms' charges, and gives any maximum of the density on a bond between two like atoms of a non-metal or metalloid to those atoms.", "Electrons between the atoms, as in an electride, count as an atom's unless the density has a maximum there.", "The values leave out spin–orbit coupling."], "values": {"mean_charges_e": {"Ti": 1.57, "Ir": -2.04, "Al": 2.27}, "charges_of_unlike_sites_e": {"Ir1": -2.29, "Ir2": -1.91}, "mean_basin_volumes_Å3": {"Ti": 9.0, "Ir": 22.1, "Al": 4.2}}, "structure": {"cell": {"a": 2.926, "c": 9.762}, "sites": [["Ti", "1a", 0, 0, 0], ["Ir", "1d", 0.5, 0.5, 0.5], ["Ir", "2h", 0.5, 0.5, 0.1812], ["Al", "2g", 0, 0, 0.34]], "relaxed_in": "r²SCAN", "starting_structure": "a calculated one from the Alexandria database"}, "ground_state": {"method": "r²SCAN", "program": "our DFT code", "energy_above_hull_meV_per_atom": 32, "magnetic_order": "none"}, "run_times": {"this_property": ["Our DFT code, r²SCAN single point with Bader charges (6 atoms, 1,014 k-points): 13 s on 4 vCPUs (AMD EPYC)."]}}